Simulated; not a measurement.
{"step": "MoO2Br2* + SiH3* → MoO2Br* + SiH3Br*", "face": "Mo(111)", "about": "Part of a network of reactions for the thermal atomic layer deposition of Mo on itself. The slab was cut from the crystal at rev-vdW-DF2's lattice (a = 3.149 Å), and is 9.7 Å thick, with its lowest 50% of atoms held. In rev-vdW-DF2 its surface energy is 8% above that of the lowest face that was tried, (110). In rev-vdW-DF2's tests of this slab with Cl, CO and an adatom, a finer k-mesh than the energies' moved an energy of adsorption by up to 0.03 eV (1.5%), a wider cell (where the site was the same) by 0.010 eV (0.6%), and more held layers by 0.06 eV (3.7%), where the percentages are of those energies' mean size.", "method": "Plane-wave PAW DFT in our DFT code. rev-vdW-DF2 made the structures and vibrations, from starts that learned potentials proposed, and r²SCAN+rVV10, optB88-vdW and RPBE are single points on those structures. optB88-vdW is close kin to rev-vdW-DF2, so their agreement shows little, and RPBE has no dispersion, so it binds large fragments too weakly. A star marks what is adsorbed. Each fragment is alone in its cell on a clean face, where a film that grows is crowded and rough. Energies are electronic, with no zero-point energy unless they say so. The slab is Mo84, with its lowest 42 atoms held, in a cell of 1.20 nm² by 25 Å, with a dipole correction. Its k-mesh is 2×2 shifted for structures and 3×3 shifted for energies, which are extrapolated from a Gaussian smearing of 0.2 eV. Each energy had a search for lower electronic states. rev-vdW-DF2's also tested for a magnet, and the other methods have spin only where it found one. Wavenumbers are with the slab held still, so by the reduced mass the stretch of a bond to one of its atoms is too low, by up to about half where that atom is much the lighter. Reactants and products are each at their lowest found, and apart, from runs that aren't among those timed here. For a metal complex that any cycle doses, a whole silane, H2, O2, O3 and N2O, that is only among the forms in which it lands from the gas. Atoms count as bonded within 1.22 times the sum of their covalent radii plus 0.1 Å, and hollows of different stacking aren't told apart.", "search": "The learned potential PET-MAD began 36 scans and 80 guesses with the bonds half made, and refined the lowest, which it also tried at 24 other places. Another learned potential climbed from 32 copies of the lowest tops. DFT tried 1 of the lowest paths, and a lower one may exist. Moves between sites and conformers are taken to be faster than the step. One calculator jumped between all these structures, which is the likely cause of any warning on its trajectory's energy.", "known_errors": ["Against 15 barriers of small molecules on Ru, Rh, Ir and NiAl, derived from measurements (three are those of functionals that match molecular beams, one of them RPBE), the mean absolute error was 0.41 eV (46% of the mean size) in rev-vdW-DF2, 0.50 (55%) in r²SCAN+rVV10, 0.35 (39%) in optB88-vdW and 0.16 (18%) in RPBE. On average rev-vdW-DF2 put the 7 from the gas 0.56 eV (77%) too low, the 5 splittings on the surface 0.29 eV (31%) too low and the 3 recombinations 0.28 eV (22%) too high. In rev-vdW-DF2, 29 differences between them of over 0.2 eV (0.87 on average) were 58% off, and 86% had the right sign. So rev-vdW-DF2 missed our pass mark (0.2 eV and 25%, with differences under 50% off and 85% right in sign). RPBE met it. Trends between faces are barely tested. No measured case had a halogen, a precursor or a large ligand, or was on Mo or a silicide.", "In all 26 whole reactions that were checked against tabulated enthalpies (of metal halides, carbonyls and RuO₄), all four methods put the way from the gaseous precursor to the film too far uphill, by a mean 1.6 to 1.9 eV a molecule (47% to 57% of the mean size). Their spread doesn't show this error, and how it's shared among the steps is unknown.", "A random 162 steps were searched again on PET-MAD alone, about three times as hard and from another seed. In rev-vdW-DF2 its top was over 0.1 eV lower (about 14% of a typical barrier) in 24, and that much higher in 11. Only 10 of the lower ones were converged saddles that lead to the products, and those were at most 0.5 eV lower.", "As a test of the program alone, VASP made r²SCAN+rVV10 single points on the same structures for 1099 steps of smaller fragments without spin. Its barriers differed from our DFT code's by a mean 0.004 eV (0.6% of their mean size), and by at most 0.03."], "outcome": "On the lowest proposed path DFT couldn't converge this step's saddle, so the barrier is only an estimate, which may be too high or too low. The top is no stationary point: DFT relaxed it with its reacting coordinates held where PET-MAD's path was highest, and with springs on any other bond within the adsorbate that was about to part. ", "reaction_energy_eV": {"rev-vdW-DF2": 1.58, "r²SCAN+rVV10": 1.82, "optB88-vdW": 1.4, "RPBE": 1.37, "range": "0.45 eV, 29% of their mean size (0.42 eV without RPBE)", "signs": "agree"}, "in_rev-vdW-DF2": {"apart": {"MoO2Br2*": "Mo to 7 Mo; Br to 2 Mo (×2); O to 1 Mo; O to 2 Mo", "SiH3*": "Si to 7 Mo; H to 1 Mo (×3)", "MoO2Br*": "Mo to 7 Mo; Br to 1 Mo; O to 2 Mo (×2)", "SiH3Br*": "Si to 3 Mo; H to 1 Mo (×2); Br to 1 Mo"}, "at_the_top": {"bonds_to_the_slab_Å": {"Mo1–Mo(s)": [2.55, 2.68, 2.74, 2.95, 3.02, 3.02, 3.23], "Br2–Mo(s)": [2.7, 2.73], "Br3–Mo(s)": [2.59], "O4–Mo(s)": [1.9], "O5–Mo(s)": [1.99, 2.11], "Si6–Mo(s)": [2.52, 2.75, 2.87], "H7–Mo(s)": [1.83], "H8–Mo(s)": [1.82]}, "own_bonds_Å": {"Mo1–Br2": 2.73, "Mo1–O4": 1.95, "Mo1–O5": 2.06, "Br3–Si6": 2.55, "Si6–H7": 1.76, "Si6–H8": 1.77, "Si6–H9": 1.49}, "bader_charge_e": -2.43, "bader_charges_e": {"Mo1": 0.92, "Br2": -0.52, "Br3": -0.53, "O4": -0.97, "O5": -1.05, "Si6": 1.35, "H7": -0.5, "H8": -0.51, "H9": -0.61}, "work_function_eV": {"clean": 4.27, "with_it": 4.77}, "d_band_centre_of_the_bonded_atoms_when_clean_eV": -0.15, "largest_move_of_a_slab_atom_Å": 0.23, "wavenumbers_cm-1": "293i 6i 36 67 74 108 118 124 145 170 182 185 220 252 287 340 364 397 507 622 656 677 910 968 1524 1578 2109"}}, "run_times": ["a search for a fragment's poses with the learned potential PET-MAD (89 atoms): 1,003 s on 16 vCPUs (AMD EPYC).", "a search for a step's saddles with the learned potential PET-MAD (93 atoms): 2,274 s on 16 vCPUs (AMD EPYC).", "rev-vdW-DF2 search for a saddle and its ends in our DFT code, with the learned potential PET-MAD choosing the steps (93 atoms): 4,098 s on 16 vCPUs (AMD EPYC).", "rev-vdW-DF2 relaxation of a slab in our DFT code (84 atoms): 71 s on 16 vCPUs (Intel Xeon).", "rev-vdW-DF2 single point on a slab in our DFT code, with a search for lower electronic states, 3 runs (84 to 93 atoms): 55 to 1,601 s each on 16 vCPUs (AMD EPYC, Intel Xeon).", "r²SCAN+rVV10 single point on a slab in our DFT code, with a search for lower electronic states, 2 runs (84 to 93 atoms): 183 to 646 s each on 16 vCPUs (AMD EPYC, Intel Xeon).", "optB88-vdW single point on a slab in our DFT code, with a search for lower electronic states, 2 runs (84 to 93 atoms): 81 to 108 s each on 16 vCPUs (AMD EPYC, Intel Xeon).", "RPBE single point on a slab in our DFT code, with a search for lower electronic states, 2 runs (84 to 93 atoms): 101 to 168 s each on 16 vCPUs (AMD EPYC, Intel Xeon).", "searches for saddles and their ends with a learned potential, and not DFT (93 atoms): 41 s on one shared H100.", "rev-vdW-DF2 force constants of an adsorbate by finite differences in our DFT code, 2 runs (93 atoms): 574 to 625 s each on 16 vCPUs (AMD EPYC)."]}